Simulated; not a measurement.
{"formula": "KFeHfS3", "space_group": "P2_1/m", "property": "Bader charges", "method": {"name": "r²SCAN, with Bader's analysis of the density", "program": "our DFT code", "known_error": "In our tests on over 100 crystals, our DFT code's and VASP's mean charges of an element differed by 0.01 e in the median, and by about 0.3 e at most, in perchlorates, where our DFT code's match a calculation with all the electrons."}, "notes": ["Sites are numbered by element in the order of the structure's list, and are given only where an element's atoms differ by 0.05 e or more.", "A Bader charge is not an oxidation state: in a salt it's usually smaller, and in an alloy it also counts how the atoms share the space.", "Our own script averages the atoms' charges, and gives any maximum of the density on a bond between two like atoms of a non-metal or metalloid to those atoms.", "The values leave out spin–orbit coupling.", "The remaining notes are on the crystal's structure and ground state.", "r²SCAN's large moments can open a gap in a chalcogenide or pnictide of Fe, Co or Ni that is really a metal, as FeSe is, though a real gap may also be over twice as wide.", "r²SCAN can choose the wrong magnetic order, or give one to a crystal that really has none.", "r²SCAN puts the magnetic metals Cr, Fe and Co too low in energy beside many of their compounds, so this crystal's energy above the hull may be too high."], "structure": {"cell": {"a": 8.456, "b": 3.714, "c": 9.185, "beta": 112.38}, "sites": [["K", "2e", 0.2238, 0.25, 0.246], ["Fe", "2e", 0.0928, 0.25, 0.6089], ["Hf", "2e", 0.6899, 0.25, 0.1596], ["S", "2e", 0.1176, 0.25, 0.8678], ["S", "2e", 0.5299, 0.25, 0.8522], ["S", "2e", 0.792, 0.25, 0.4653]], "relaxed_in": "r²SCAN", "starting_structure": "a calculated one from the Alexandria database"}, "values": {"mean_charges_e": {"K": 0.83, "Fe": 0.67, "Hf": 2.11, "S": -1.21}, "charges_of_unlike_sites_e": {"S1": -1.21, "S2": -1.27, "S3": -1.14}, "mean_basin_volumes_Å3": {"K": 20.7, "Fe": 12.2, "Hf": 12.5, "S": 28.3}}, "ground_state": {"method": "r²SCAN", "program": "our DFT code", "energy_above_hull_meV_per_atom": 23, "magnetic_order": "antiferromagnetic"}, "notes_on_the_results": {"notes": ["The basins leave out 2% of the cell, where the density is under 0.001 electrons per bohr³."]}, "run_times": {"this_property": ["Our DFT code, r²SCAN single point with Bader charges (12 atoms, 168 k-points, spin-polarised): 49 s on 16 vCPUs (Intel Xeon)."]}}